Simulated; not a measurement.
{"formula": "Mg2GaAl", "space_group": "P4/mmm", "property": "optical response and colour of a metal", "method": {"name": "r²SCAN", "program": "dft", "known_error": "In our tests on 21 metals, its reflectance near 633 nm missed the measured one by 4 percentage points in the median, but by 19 to 28 in copper, TiN and AuAl₂, and in an earlier test by 38 in VN."}, "notes": ["The spectrum is that of independent particles, without local fields or spin–orbit coupling. The free electrons' damping isn't calculated, but taken as 0.1 eV. The transitions between bands are smeared by 0.1 eV, and their lifetimes, which would smooth peaks and dips, are left out.", "A reflectance is a flat surface's at normal incidence, and the colour is that of its mirror reflection in daylight. They and ε are means over polarisations. The film is free-standing and has that mean ε, and the sunlight is AM1.5G. The sphere is far smaller than the wavelength, and a value for a range is a mean over photon energy. The dip is the lowest clear local minimum from 390 to 750 nm, and its place is only rough.", "The lowest plasmon is taken as the first energy at which ε₁ rises through zero with an ε₂ under 2, or under 5 if that zero is sharp. The strongest peak of energy loss can lie far higher. Over 8 eV ε₁ often grazes zero, so the plasmon can be many eV wide, and another zero could have counted. Its energy hasn't been tested against measurement."], "structure": {"cell": {"a": 4.218, "c": 4.172}, "sites": [["Mg", "2e", 0, 0.5, 0.5], ["Ga", "1a", 0, 0, 0], ["Al", "1c", 0.5, 0.5, 0]], "relaxed_in": "r²SCAN", "starting_structure": "a calculated one from the Alexandria database"}, "values": {"unscreened_plasma_energy_of_free_electrons_eV": 9.25, "least_unscreened_plasma_energy_over_polarisations_eV": 8.64, "polarisation_of_plasmon_and_onset": "none, as they are those of the mean ε", "lowest_plasmon_eV": 13.35, "interband_onset_eV": null, "reflectance_percent": {"450 nm": 83, "550 nm": 78, "633 nm": 74, "650 nm": 72}, "permittivity_at_633_nm": {"ε1": -22, "ε2": 36}, "dip_in_reflectance": {"wavelength_nm": 690, "reflectance_percent": 67}, "interband_ε2": {"0.5 eV": 54, "0.75 eV": 25, "1 eV": 18, "1.25 eV": 23, "1.5 eV": 37, "2 eV": 34, "3 eV": 9.2, "5 eV": 1.6}, "plasmonic_quality_−ε1/ε2_at_633_nm": 0.61, "colour_CIELAB": {"L*": 91, "a*": -1, "b*": -3, "C*": 3}, "sunlight_absorbed_by_an_opaque_piece_percent": 19, "daylight_through_a_10_nm_film_percent": 11, "width_of_hyperbolic_range_eV": 0.0, "absorption_of_a_small_sphere_in_water_um2_per_um3": {"400 to 700 nm": 5.8, "700 to 1350 nm": 2.9}, "mean_interband_ε2_from_800_to_2500_nm": 28}, "ground_state": {"method": "r²SCAN", "program": "dft", "energy_above_hull_meV_per_atom": 59, "magnetic_order": "none"}, "notes_on_the_results": {"notes": ["The free electrons' plasma energy is 9.25 eV (9.5 across c and 8.6 along c). With the transitions between bands, the lowest plasmon lies at 13.35 eV, where the mean ε₁ rises through zero and ε₂, with the free electrons' part, is 0.07.", "Up to 8 eV, the mean ε₂ of the transitions between bands has local peaks of 59 at 0.4 eV, 38 at 1.5 eV and 35 at 2.0 eV. It is already over 1 at 0.3 eV, the lowest energy that is looked at, so no onset is given. A clear window, in which it stays under 1 just above the plasmon, is looked for only where the plasmon lies under 5 eV.", "At 633 nm, by axis, ε is −35 + 36i across c and 2.9 + 36i along c. Depending on the polarisation, it reflects 80% across c and 61% along c, a contrast of 19 points.", "Between 0.5 and 5 eV, a small sphere of it in water absorbs with its most prominent peak at 1.76 eV, where its cross-section for each volume is 6.4 μm² per μm³ and ε is −2.3 + 17i for the polarisation that absorbs most. By 5 eV that cross-section has risen further, to 61. The sphere's plasmon needs ε₁ near −3.5 and a small ε₂.", "From 1.79 eV to 1.99 eV, ε₁ is negative for one polarisation and positive for another. But to count as hyperbolic it has to be larger in size than ε₂ in both, and no such range is 0.05 eV wide. Within that stretch it comes nearest at 1.88 eV, where ε is −29 + 40i across c and 6.7 + 27i along c."]}, "run_times": {"this_property": ["r²SCAN single point with independent-particle optics (4 atoms, 768 k-points, 384-point k-mesh for the optics, 44 bands, k·p interpolation between the k-points): 37 s on 4 vCPUs (Intel Xeon)."]}}